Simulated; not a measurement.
{"formula": "BeTe", "space_group": "F-43m", "property": "relaxed structure and ground state", "method": {"name": "r²SCAN0", "program": "dft", "in_general": "The crystal is relaxed with density functional theory in a plane-wave PAW code, using r²SCAN0, a hybrid of r²SCAN with a quarter of exact exchange, with spin. DFT starts from a learned potential's guess (PET-MAD or PET-OMat) where that lies near the starting structure, and from the starting structure too where the guess goes far. A few collinear magnetic orders are tried wherever a moment survives, and the relaxation keeps the starting symmetry unless such an order lowers it. All this is at 0 K, for perfectly ordered crystals, without zero-point energy, spin–orbit coupling, a Hubbard U or long-range dispersion forces. Here r²SCAN relaxes each crystal first and searches its magnetic orders. r²SCAN0 then relaxes it again on a coarser k-mesh, and its energy is corrected to the usual mesh by the change that r²SCAN shows between the two. In HSE06, where we tested it, that leaves an error of about 2 meV per atom in an insulator, and up to 20 in a metal. Where both functionals give a crystal no moments and a gap of over 0.15 eV, and r²SCAN shows that the coarser mesh displaces its structure, that is corrected in the same way.", "caveats": ["Spin–orbit coupling, which is left out, may narrow this gap. In our tests on 257 tellurides, pooled over methods from PBE and r²SCAN to hybrids and G₀W₀, it took 0.2 eV off the gap in the median, and up to 0.6."]}, "values": {"volume_Å3_per_atom": 22.39, "density_g_per_cm3": 5.07, "formation_energy_eV_per_atom": -0.554, "band_gap_eV": 3.52, "least_direct_gap_eV": 5.38, "magnetic_order": "none"}, "structure": {"cell": {"a": 5.637}, "sites": [["Be", "4a", 0, 0, 0], ["Te", "4c", 0.25, 0.25, 0.25]], "relaxed_in": "r²SCAN0", "starting_structure": "a calculated one from the Materials Project", "before_relaxation": {"space_group": "F-43m", "cell": {"a": 5.663}, "sites": [["Be", "4a", 0, 0, 0], ["Te", "4c", 0.25, 0.25, 0.25]]}}, "notes_on_the_results": {"notes": ["Relaxed BeTe: space group F-43m, 2 atoms in the primitive cell, 22.39 Å³ per atom, 5.07 g/cm³", "Neighbours: Be has 4 Te at 2.44 Å [BeTe₄ tetrahedron]. Te has 4 Be at 2.44 Å. The shortest Be–Be distance is 3.99 Å.", "Formation energy: −0.554 eV per atom, from hcp Be (space group P6_3/mmc) and trigonal Te (space group P3_121).", "Magnetism: no moments.", "r²SCAN had relaxed the crystal to 22.64 Å³ per atom.", "Band gap (r²SCAN0): 3.52 eV, indirect, from Γ to X. The least direct gap is 5.38 eV, at Γ. Spin–orbit coupling, which is left out, may narrow this gap. In our tests on 257 tellurides, pooled over methods from PBE and r²SCAN to hybrids and G₀W₀, it took 0.2 eV off the gap in the median, and up to 0.6. On this structure r²SCAN's gap is 2.35 eV, and its least direct gap is 4.03 eV."]}, "run_times": {"this_calculation": ["r²SCAN single point, 4 runs (2 atoms): from 1 s (9×9×9 k-mesh) to 4 s (6×6×6 k-mesh, spin-polarised) on 4 vCPUs, summing to 9 s.", "r²SCAN relaxation (2 atoms, 6×6×6 k-mesh, 3 steps): 2 s on 4 vCPUs (Intel Xeon 6975P-C).", "r²SCAN0 relaxation (2 atoms, 5×5×5 k-mesh, 4 steps): 24 s on 16 vCPUs (Intel Xeon).", "r²SCAN single point with band energies, 2 runs (2 atoms, 6×6×6 k-mesh): 2 s (bands at 11 k-points) and 3 s (bands at 68 k-points) on 4 vCPUs (Intel Xeon).", "r²SCAN0 single point (2 atoms, 6×6×6 k-mesh): 9 s on 16 vCPUs (Intel Xeon).", "Together these used 9.9 vCPU-minutes."]}}